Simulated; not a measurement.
{"property": "binding energies and charge levels of a defect pair", "host": "rutile SnO₂", "formula": "SnO2", "space_group": "P4_2/mnm", "defect": "a vacancy of Sn next to an interstitial H", "symbol": "v_Sn–H_i", "method": "The defects' values and the gaps are calculated by DFT, and not measured. The main ones are the hybrid HSE06's, with PBE0's and r²SCAN's beside them where those were obtained. The program is the DFT code (and for some runs version 0.2.0), a plane-wave PAW code, at 420 eV, with one mean-value k-point in each supercell. In every functional the cell is held at r²SCAN's lattice, and the host's sites and the distances between them are r²SCAN's. At each charge r²SCAN relaxed many starts in the small cell (sites, bonds made or broken, spins and random moves), and the best of those in the main cell. HSE06 then relaxed the best few at the charges that might be stable, with further starts where a carrier might settle on one atom. PBE0, whose gap is wider, relaxed HSE06's lowest states again. Charged cells have Kumagai and Oba's correction (Phys. Rev. B 89, 195205), by our own code, with the static permittivity. Band edges are the perfect crystal's in the same functional, a hybrid's from a coarse mesh plus r²SCAN's change to a fine one, and they aren't shifted to the measured gap. As a check of the size, r²SCAN's lowest structures were relaxed again in the large cell. There is no spin–orbit coupling, dispersion term or vibrational energy. Each run's spin is collinear and fixed. Open shells with no net spin were tried only on dangling bonds in a covalent crystal, or where some moments had turned over by themselves. Holes on separate anions were mostly tried only with parallel spins, so their net spin is undecided.", "known_error": "Against 60 measured levels of pairs, most of them in Si and none a deep one in an oxide, this method's HSE06 missed by 0.09 eV on average and by at most 0.42, so close levels or spins may be in the wrong order, and 14 of the 60 came out metastable or at or beyond a band's edge. Against 18 measured binding energies HSE06 missed by 0.21 eV on average and by at most 0.74, nearly always binding too strongly. Other functionals' values weren't checked against measurements. Levels in wide-gap oxides and nitrides are probably less sure, since they move with the share of exact exchange. The large cell moved about 95% of r²SCAN's levels and bindings by 0.09 eV or less, though it tends to move a layered host's further. Searching 61 defects again, with three times the random moves, found a lower state in HSE06 for 5 of them, by 0.2 to 0.5 eV, and at 7 of 183 stable charges.", "definitions": "The two parts are nearest neighbours of their kinds of site, and an interstitial lies beside its partner or on an atom beside it. A binding energy is the separate parts' energy less the pair's, so it's positive where they attract. At a fixed charge the parts share it in the cheapest way that their counted states allow, which may leave a hole (h⁺) or an electron (e⁻) to the crystal. At a given Fermi level each has its own stable charge, and electrons come and go at that level. A neutral defect is the lowest of its neutral state and its charged ones with their carriers given to the crystal, at the band's edge or self-trapped. Each charge has the lowest sites, shape and spin that were found for it, so a level may join states on unlike sites. Levels are thermodynamic. Stable charges, structures and unlabelled values are HSE06's. A level at or just beyond an edge is of a localised state, and may lie inside the real gap, above all where HSE06's is too narrow. Another functional's values are for the same charges, from its own valence band, and may lie outside its own gap. They're left out where no such state was obtained in it, or its lowest isn't counted. A state isn't counted if a carrier has over 30% of its weight spread on the far half of the atoms, so shallow, hydrogen-like levels are missing, and such a donor or acceptor shows as charged across the gap. Nor is one in which the host breaks down at an extreme charge, by joining its anions with more holes than the parts bring or by further atoms leaving their sites, though most that have a milder charge's shape do count, as do most pairs with v_O at +2. Such states weren't searched in full. A state's energy is its cell's less the perfect cell's, with its electrons exchanged at the valence band's top and no reservoir for its atoms. Its nearest atoms are in Å from its middle. An atom's moment is the spin in its share of the cell, which can be a neighbour's dangling bond's. A small v is a vacancy.", "notes_with_values_in_HSE06_unless_they_name_another_method": ["Some of these results are doubtful; see the notes after them."], "band_gap_eV": {"HSE06": 2.84, "PBE0": 3.55, "r2SCAN": 1.77}, "binding_energies": {"at_fixed_charge": [{"reaction": "v_Sn(0) + H_i(+1) → v_Sn–H_i(+1)", "binding_eV": {"HSE06": 1.76, "PBE0": 1.77}}, {"reaction": "v_Sn(-1) + H_i(+1) → v_Sn–H_i(0)", "binding_eV": {"HSE06": 2.32, "PBE0": 2.32, "r2SCAN": 2.34, "r2SCAN_in_the_large_cell": 2.37}}, {"reaction": "v_Sn(-3) + H_i(+1) → v_Sn–H_i(-2)", "binding_eV": {"HSE06": 3.05, "PBE0": 3.06, "r2SCAN": 3.0, "r2SCAN_in_the_large_cell": 3.02}}, {"reaction": "v_Sn(-4) + H_i(+1) → v_Sn–H_i(-3)", "binding_eV": {"HSE06": 3.37, "PBE0": 3.37, "r2SCAN": 3.38, "r2SCAN_in_the_large_cell": 3.39}}], "by_fermi_level_in_HSE06": [{"fermi_level": "the valence band's top", "reaction": "v_Sn(0) + H_i(+1) → v_Sn–H_i(+1)", "doubt": "Undecided, since in HSE06 it would move by -1.1 eV with the rearranged states that aren't counted.", "binding_eV": {"HSE06": 1.76}}, {"fermi_level": "mid-gap", "reaction": "v_Sn(0) + H_i(+1) + e⁻ → v_Sn–H_i(0)", "binding_eV": {"HSE06": 1.81}}, {"fermi_level": "the conduction band's bottom", "reaction": "v_Sn(-4) + H_i(+1) → v_Sn–H_i(-3)", "binding_eV": {"HSE06": 3.37}}], "between_neutral_defects_in_HSE06": {"binding_eV": {"HSE06": 3.23}, "with_their_carriers_in_the_crystal": ["H_i(+1)"]}}, "stable_charges_in_HSE06": [1, 0, -2, -3], "charge_transition_levels": [{"transition": "(+1/0)", "above_valence_band_eV": {"HSE06": 1.37, "PBE0": 1.75}, "below_conduction_band_in_HSE06_eV": 1.47}, {"transition": "(0/-2)", "above_valence_band_eV": {"HSE06": 1.89, "PBE0": 2.28, "r2SCAN": 0.91, "r2SCAN_in_the_large_cell": 0.91}, "below_conduction_band_in_HSE06_eV": 0.95}, {"transition": "(-2/-3)", "above_valence_band_eV": {"HSE06": 2.14, "PBE0": 2.53, "r2SCAN": 1.29, "r2SCAN_in_the_large_cell": 1.29}, "below_conduction_band_in_HSE06_eV": 0.7}], "levels_of_metastable_charges_between": [{"transition": "(0/-1)", "above_valence_band_eV": {"HSE06": 2.08, "r2SCAN": 0.94}, "below_conduction_band_in_HSE06_eV": 0.76}, {"transition": "(-1/-2)", "above_valence_band_eV": {"HSE06": 1.71, "r2SCAN": 0.88}, "below_conduction_band_in_HSE06_eV": 1.13}], "parts_alone": {"v_Sn": {"stable_charges_in_HSE06": [0, -1, -3, -4], "charge_transition_levels": [{"transition": "(0/-1)", "above_valence_band_eV": {"HSE06": 1.92, "PBE0": 2.31, "r2SCAN": 1.1, "r2SCAN_in_the_large_cell": 1.05}, "below_conduction_band_in_HSE06_eV": 0.92}, {"transition": "(-1/-3)", "above_valence_band_eV": {"HSE06": 2.26, "PBE0": 2.65, "r2SCAN": 1.24, "r2SCAN_in_the_large_cell": 1.24}, "below_conduction_band_in_HSE06_eV": 0.58}, {"transition": "(-3/-4)", "above_valence_band_eV": {"HSE06": 2.45, "PBE0": 2.85, "r2SCAN": 1.67, "r2SCAN_in_the_large_cell": 1.66}, "below_conduction_band_in_HSE06_eV": 0.39}], "levels_of_metastable_charges_between": [{"transition": "(-1/-2)", "above_valence_band_eV": {"HSE06": 2.32, "PBE0": 2.7, "r2SCAN": 1.22, "r2SCAN_in_the_large_cell": 1.21}, "below_conduction_band_in_HSE06_eV": 0.52}, {"transition": "(-2/-3)", "above_valence_band_eV": {"HSE06": 2.21, "PBE0": 2.6, "r2SCAN": 1.27, "r2SCAN_in_the_large_cell": 1.27}, "below_conduction_band_in_HSE06_eV": 0.63}]}, "H_i": {"stable_charges_in_HSE06": [1], "charge_transition_levels": []}}, "states": [{"method": "HSE06", "charge": 2, "stable_for_fermi_levels_eV": null, "net_spin_μB": 5, "structure": "One H lies between the sites, with 1 O at 0.97 Å. A 6-fold site of Sn is empty, 1.41 Å from the H. Its largest moments, in μB, are 0.96 on O, 0.94 on O, 0.94 on O, 0.93 on O and 0.93 on O.", "energy_eV": {"HSE06": 6020.632}, "of_which_Kumagai_Oba_correction_eV": 0.043}, {"method": "HSE06", "charge": 1, "stable_for_fermi_levels_eV": [0.0, 1.37], "net_spin_μB": 0, "structure": "One O lies between the sites, with 2 O at 1.40 to 1.45 Å. One H lies between the sites, with 1 O at 0.98 Å. A 3-fold site of O is empty, 2.88 Å from the O and 2.36 Å from the H. A 6-fold site of Sn is empty, 1.04 Å from the O and 1.36 Å from the H. The two empty sites are 2.07 Å apart. Those two atoms are 2.28 Å apart.", "energy_eV": {"HSE06": 6020.143}, "of_which_Kumagai_Oba_correction_eV": -0.123, "nearest_atoms": ["O 1.28 -0.12 -0.59", "H -0.94 -0.63 -0.49", "O -1.20 -1.55 -0.30", "O 1.55 -0.65 -1.85", "O 1.75 1.24 -0.44", "O -0.80 0.78 -1.91", "O 1.19 -1.10 1.56", "Sn -2.26 2.46 1.32", "Sn 0.45 -0.28 3.11", "Sn -2.13 -2.49 -1.89", "O -1.12 3.13 2.87", "O -2.93 1.32 2.88", "O 3.66 -1.58 -0.23", "Sn -2.08 -2.48 1.35", "O -2.98 1.34 -0.19", "O 1.68 1.38 2.92", "O -1.16 3.17 -0.22"], "next_state_found": {"method": "HSE06", "higher_by_eV": {"HSE06": 0.09}, "net_spin_μB": 2, "structure": "One O lies between the sites, with 1 O at 1.20 Å. One H lies between the sites, with 1 O at 0.98 Å. A 3-fold site of O is empty, 1.47 Å from the O and 3.41 Å from the H. A 6-fold site of Sn is empty, 1.15 Å from the O and 1.43 Å from the H. The two empty sites are 2.06 Å apart. Those two atoms are 2.53 Å apart. Its largest moments, in μB, are 1.06 on O, 0.71 on O and 0.14 on O."}}, {"method": "HSE06", "charge": 0, "stable_for_fermi_levels_eV": [1.37, 1.89], "net_spin_μB": 1, "structure": "One O lies between the sites, with 1 O at 1.30 Å and 1 Sn at 2.40 Å. One H lies between the sites, with 1 O at 0.98 Å. A 3-fold site of O is empty, 1.33 Å from the O and 3.33 Å from the H. A 6-fold site of Sn is empty, 1.73 Å from the O and 1.32 Å from the H. The two empty sites are 2.06 Å apart. Those two atoms are 2.98 Å apart. Its largest moments, in μB, are 0.60 on O and 0.34 on O.", "energy_eV": {"HSE06": 6021.512}, "of_which_Kumagai_Oba_correction_eV": 0, "nearest_atoms": ["O -0.05 -1.07 -0.59", "H 0.86 1.64 0.24", "O 1.80 1.91 0.17", "O 0.91 -0.73 -1.39", "O -0.61 1.42 1.81", "Sn -2.06 -1.94 -1.56", "O -0.61 1.45 -1.53", "O 1.27 -0.56 1.88", "Sn -2.13 -2.03 1.91", "O -2.82 -2.71 0.16", "O -0.62 -3.40 -1.44", "Sn 2.70 2.82 1.80", "O 1.83 -2.94 0.17", "Sn 2.70 2.85 -1.44", "O -1.17 -1.00 -3.11", "O -3.45 -0.48 1.75", "O -3.45 -0.45 -1.42", "O -0.58 -3.35 1.76"], "next_state_found": {"method": "HSE06", "higher_by_eV": {"HSE06": 0.08}, "net_spin_μB": 1, "structure": "One O lies between the sites, with 1 O at 1.30 Å and 1 Sn at 2.40 Å. One H lies between the sites, with 1 O at 0.99 Å. A 3-fold site of O is empty, 1.32 Å from the O and 3.00 Å from the H. A 6-fold site of Sn is empty, 1.73 Å from the O and 1.47 Å from the H. The two empty sites are 2.06 Å apart. Those two atoms are 2.59 Å apart. Its largest moments, in μB, are 0.59 on O and 0.36 on O."}}, {"method": "HSE06", "charge": -1, "stable_for_fermi_levels_eV": null, "net_spin_μB": 2, "structure": "One H lies between the sites, with 1 O at 0.98 Å. A 6-fold site of Sn is empty, 1.30 Å from the H. Its largest moments, in μB, are 0.92 on O and 0.92 on O.", "energy_eV": {"HSE06": 6023.591}, "of_which_Kumagai_Oba_correction_eV": 0.437}, {"method": "HSE06", "charge": -2, "stable_for_fermi_levels_eV": [1.89, 2.14], "net_spin_μB": 1, "structure": "One H lies between the sites, with 1 O at 0.98 Å. A 6-fold site of Sn is empty, 1.20 Å from the H. Its largest moments, in μB, are 0.92 on O.", "energy_eV": {"HSE06": 6025.3}, "of_which_Kumagai_Oba_correction_eV": 1.171, "nearest_atoms": ["H 0.36 -0.27 0.39", "O 0.60 -0.67 1.25", "O -1.87 -1.22 -0.41", "O 1.17 1.75 -0.37", "O 0.61 -0.72 -2.08", "O -1.33 1.26 1.32", "O -1.21 1.41 -2.17", "Sn -0.42 0.34 2.76", "Sn 2.04 -2.14 1.19"], "next_state_found": {"method": "HSE06", "higher_by_eV": {"HSE06": 0.08}, "net_spin_μB": 1, "structure": "One H lies between the sites, with 1 O at 0.97 Å. A 6-fold site of Sn is empty, 1.19 Å from the H. Its largest moments, in μB, are 0.93 on O."}}, {"method": "HSE06", "charge": -3, "stable_for_fermi_levels_eV": [2.14, 2.84], "net_spin_μB": 0, "structure": "One H lies between the sites, with 1 O at 0.98 Å. A 6-fold site of Sn is empty, 1.18 Å from the H.", "energy_eV": {"HSE06": 6027.439}, "of_which_Kumagai_Oba_correction_eV": 2.212, "nearest_atoms": ["H 0.31 -0.31 0.40", "O 0.63 -0.64 1.26", "O 1.23 1.79 -0.37", "O -1.79 -1.22 -0.37", "O 0.67 -0.68 -2.09", "O -1.28 1.29 1.34", "O -1.29 1.30 -2.13", "Sn -0.37 0.37 2.78", "Sn 2.08 -2.09 1.19"], "next_state_found": {"method": "HSE06", "higher_by_eV": {"HSE06": 0.05}, "net_spin_μB": 0, "structure": "One H lies between the sites, with 1 O at 0.97 Å. A 6-fold site of Sn is empty, 1.14 Å from the H."}}], "search": {"charges_tried": [-5, -4, -3, -2, -1, 0, 1, 2, 3], "r2SCAN_relaxations_in_the_small_cell": 584, "r2SCAN_relaxations_in_the_main_cell": 61, "HSE06_relaxations": 49}, "host_crystal": {"lattice": "relaxed in r²SCAN", "primitive_cell_Å": ["0.0000 0.0000 3.2003", "4.7600 0.0000 0.0000", "0.0000 4.7600 0.0000"], "atoms_Å": ["Sn 0.0000 0.0000 0.0000", "Sn 2.3800 2.3800 1.6002", "O 1.4560 1.4560 0.0000", "O 3.3040 3.3040 0.0000", "O 0.9240 3.8361 1.6002", "O 3.8361 0.9240 1.6002"], "static_permittivity_in_r2SCAN_xx_yy_zz": [11.9, 11.9, 9.6], "supercells": {"small": {"atoms": 72, "nearest_image_Å": 9.6}, "main": {"atoms": 120, "nearest_image_Å": 12.4, "matrix": [[-2, 2, -1], [2, -1, -2], [-2, -2, 1]], "k_point": [0.188, -0.23, 0.25]}, "large": {"atoms": 288, "nearest_image_Å": 16.5}}}, "notes_on_the_results": {"notes_with_values_in_HSE06_unless_they_name_another_method": ["v_Sn–H_i(+1) is metastable: in r²SCAN the same atoms are 0.38 eV lower as another defect, which isn't counted and wasn't itself searched. There: One O lies 0.96 Å from a 6-fold site of Sn, with 2 O at 1.41 to 1.49 Å. One H lies between the sites, with 1 O at 0.98 Å. A 3-fold site of O is empty, 2.00 Å from the O and 2.75 Å from the H. Those two atoms are 2.26 Å apart.", "v_Sn–H_i(+1) has another spin within 0.1 eV, so its spin is undecided.", "v_Sn–H_i(+1) has more of the host's atoms off their sites than at -3, so its further carriers may be held by the rearranged host as much as by the defect.", "v_Sn–H_i(0) has more of the host's atoms off their sites than at -3, so its further carriers may be held by the rearranged host as much as by the defect.", "In r²SCAN, at some Fermi levels, the atoms of v_Sn–H_i are lower as another defect of charge +1, which isn't counted. There: One O lies 0.96 Å from a 6-fold site of Sn, with 2 O at 1.41 to 1.49 Å. One H lies between the sites, with 1 O at 0.98 Å. A 3-fold site of O is empty, 2.00 Å from the O and 2.75 Å from the H. Those two atoms are 2.26 Å apart.", "v_Sn–H_i(+2) has a state in which atoms of the host have joined or left their sites to take the further holes, which isn't counted. It would lie under the less positive charges for a Fermi level below 1.14 eV.", "v_Sn–H_i(+3) has a state in which atoms of the host have joined or left their sites to take the further holes, which isn't counted. It would lie under the less positive charges for a Fermi level below 0.76 eV.", "v_Sn(0) is metastable: in r²SCAN the same atoms are 0.17 eV lower as another defect, which isn't counted and wasn't itself searched. There: One O lies 0.90 Å from a 6-fold site of Sn, with 2 O at 1.40 to 1.51 Å. A 3-fold site of O is empty, 2.01 Å from the O.", "v_Sn(0) has another spin within 0.1 eV, so its spin is undecided.", "v_Sn(0) has more of the host's atoms off their sites than at -4, so its further carriers may be held by the rearranged host as much as by the defect.", "v_Sn(-1) has more of the host's atoms off their sites than at -4, so its further carriers may be held by the rearranged host as much as by the defect.", "v_Sn(-4) has a charge correction of 3.7 eV, so its energy is less sure.", "In r²SCAN, at some Fermi levels, the atoms of v_Sn are lower as another defect of charge +1, which isn't counted. There: One O lies 0.80 Å from a 6-fold site of Sn, with 2 O at 1.38 to 1.40 Å. A 3-fold site of O is empty, 2.23 Å from the O. Its largest moments, in μB, are 0.35 on O, 0.34 on O and 0.16 on O.", "v_Sn(+1) has a state in which atoms of the host have joined or left their sites to take the further holes, which isn't counted. It would lie under the less positive charges for a Fermi level below 1.63 eV.", "v_Sn(+2) has a state in which atoms of the host have joined or left their sites to take the further holes, which isn't counted. It would lie under the less positive charges for a Fermi level below 1.31 eV."]}, "run_times": ["search of many r²SCAN relaxations, four at a time, in the small cell, 15 runs (71 to 73 atoms): 374 to 3,554 s each on 16 vCPUs (AMD EPYC).", "r²SCAN relaxation, in the main cell, 62 runs: 34 to 625 s each on 8 vCPUs (AMD EPYC, Intel Xeon).", "HSE06 band edges, in the primitive cell (6 atoms): 9 s on 32 vCPUs (AMD EPYC).", "r²SCAN band edges, in the primitive cell, 2 runs (6 atoms): 8 s each on 32 vCPUs (AMD EPYC).", "HSE06 relaxation, in the main cell, 50 runs: 6 to 23 s each on one H100.", "r²SCAN relaxation, in the large cell, 5 runs: 4 to 13 s each on one H100.", "PBE0 relaxation, in the main cell, 5 runs: 5 to 11 s each on one H100.", "PBE0 band edges, in the primitive cell (6 atoms): 8 s on 32 vCPUs (AMD EPYC)."]}